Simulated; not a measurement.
{"pair": "Tl–Tl", "atomic_numbers": [81, 81], "series": ["Short-range repulsion between Tl and another atom", "Short-range repulsion between two atoms of one element"], "about": "The energy of two neutral atoms as they're pushed together, over that of the separate atoms in the same method. It sets how an ion scatters and slows in plasma etching, sputtering and implantation. Each value is that of the lowest electronic state found with the nuclei at rest. A real collision can be too fast to stay in that state, and can eject electrons, and in a solid the neighbours change the last few eV.", "method": "All-electron calculations in PySCF, spin-unrestricted, with scalar relativity (spin-free X2C), Gaussian nuclei, density fitting and no spin–orbit coupling. The basis is Dyall's uncontracted all-electron triple-zeta one, to which we added even-tempered diffuse functions, and d and f functions in its gaps. It has no counterpoise correction. Of the functionals, r²SCAN is the main one, and only ωB97M-V has a term for dispersion.", "search": "At each distance r²SCAN searched the spins and the numbers of filled σ, π, δ and φ orbitals, in the like double-zeta basis, with real orbitals and the symmetry C2v. It moved one electron at a time, tried the neighbouring distances' configurations and orbitals, and tried opposite spins on the two atoms. The other methods ranked up to twelve of its configurations within 2 eV of its lowest, in that basis. Its own lowest few and each of theirs were then run in the triple-zeta basis, where each method gives its lowest. They all start from r²SCAN's orbitals, so they can miss a state that it puts higher or lacks, as where Hartree–Fock would part the two spins further, or slide into another of the same symmetry. No solution's stability was tested, so one may be a saddle point, and too high. For each free atom, up to eight within 2 eV were run in every method. A d-block atom was also run from every high-spin filling of its s and d orbitals, and of their hybrids. Under about 100 eV, Hartree–Fock then made a like search of its own for the pair, and gives the lower of its two results. MP2 and CCSD(T) weren't run on that search's states.", "correlated_methods": "CCSD(T) is unrestricted MP2 in the triple-zeta basis, plus the difference between CCSD(T) and MP2 in the double-zeta one, without its highest empty orbitals. For the pair it's the lowest over the configurations that are lowest in r²SCAN, ωB97M-V or MP2. A run with an amplitude over 0.6 has broken down, and isn't counted, for the pair or for an atom. CCSD(T) also needs the same Hartree–Fock determinant in both bases. So under 100 eV it isn't given where a jump in the difference between their MP2 correlation energies suggests otherwise, as at about 0.2% of points. MP2 and CCSD(T) correlate the outer 26 of the 162 electrons, and are given only at distances where a gap still lies between those and the rest. In MP2 tests of four heavy pairs that freeze shallow shells, that raised the repulsion by up to 4% at 20 to 110 eV, and by up to 16% at a few eV.", "formulas": "ZBL, Kr–C and Molière aren't calculations of this pair. They're the general screened Coulomb formulas that simulators of sputtering and implantation use, with the last two on Firsov's screening length, as in SDTrimSP's manual (Mutzke et al., report IPP 2019-02).", "numerical_checks": "A sample of 89 pairs was searched again, about twice as widely. Atoms with open d shells are the hardest to search, and there is one such atom in 39 of those pairs, and two in 14. Of the sample's 1845 distances, the second search was over 0.05 eV lower at 5 (at worst by 0.08 eV, for Mg–La at 2.2 Å, or 4% of its energy of 2.11 eV), and the first at 4 (at worst by 0.12 eV, for Br–Zr at 2 Å, or 7.1% of its energy of -1.67 eV). At 24 test geometries of 12 pairs, a much finer grid, exact integrals on the same density, and dropping fewer nearly dependent functions each moved r²SCAN's repulsion by at most 0.004 eV, and at most 0.7%.", "lab_check": "This sort of pair hasn't been checked against measurements, which we have only for pairs of noble gases. Pairs of noble gases missed our check against 26 curves of 14 pairs, which were fitted to the scattering of fast beams between 1954 and 1974, and mostly come from one review (Leonas, Sov. Phys. Usp. 15, 266 (1973)). At the middles of those curves, from 0.4 to 78 eV, r²SCAN's closest approach is off by a mean 5.4% (the mark was 5%, the signed mean is +3.7% and the worst 13%), CCSD(T)'s by 5.4% and the ZBL formula's by 9.7%. In its changes between pairs, of a mean 0.61 Å, r²SCAN is off by 21% (the mark was a third), with the right sign in 219 of the 222 over 0.1 Å.", "doubts": ["All the methods lack spin–orbit coupling, which is strong in Tl. In rough tests of six pairs with W, Pt, Pb or Bi (smeared r²SCAN without spin, in the double-zeta basis), it raised the repulsion by 8 to 48% at 2 to 5 eV, and moved it by up to 5% near 35 eV, and by at most 0.6% over 200 eV. So the last few eV are probably too low, and the free atom's spin needn't be the real one's."], "free_atoms_in_r²SCAN": {"Tl": {"spin": 1, "highest_filled_level_eV": -2.89}}, "energies_eV": [{"distance_Å": 0.45, "r²SCAN": 8453.0, "LDA": 8430.5, "PBE0": 8446.2, "ωB97M-V": 8450.7, "Hartree–Fock": 8462.2, "ZBL": 9796.4, "Kr–C": 7896.1, "Molière": 10196.7}, {"distance_Å": 0.5, "r²SCAN": 5911.8, "LDA": 5893.2, "PBE0": 5906.3, "ωB97M-V": 5909.9, "Hartree–Fock": 5918.5, "ZBL": 7000.3, "Kr–C": 5543.4, "Molière": 7350.7}, {"distance_Å": 0.6, "r²SCAN": 3150.3, "LDA": 3136.9, "PBE0": 3147.0, "ωB97M-V": 3150.0, "Hartree–Fock": 3156.8, "ZBL": 3768.9, "Kr–C": 2882.6, "Molière": 3939.7}, {"distance_Å": 0.7, "r²SCAN": 1803.3, "LDA": 1792.2, "PBE0": 1800.8, "ωB97M-V": 1803.1, "Hartree–Fock": 1810.5, "ZBL": 2140.1, "Kr–C": 1579.6, "Molière": 2174.4}, {"distance_Å": 0.8, "r²SCAN": 1072.0, "LDA": 1063.3, "PBE0": 1070.5, "ωB97M-V": 1072.3, "Hartree–Fock": 1079.2, "ZBL": 1265.2, "Kr–C": 897.4, "Molière": 1225.4}, {"distance_Å": 0.9, "r²SCAN": 658.9, "LDA": 652.1, "PBE0": 657.9, "ωB97M-V": 659.3, "Hartree–Fock": 665.4, "MP2": 660.8, "CCSD(T)": 662.1, "ZBL": 772.8, "Kr–C": 523.0, "Molière": 701.6}, {"distance_Å": 1.0, "r²SCAN": 416.3, "LDA": 410.8, "PBE0": 415.7, "ωB97M-V": 416.7, "Hartree–Fock": 422.0, "MP2": 417.7, "CCSD(T)": 418.9, "ZBL": 485.5, "Kr–C": 310.4, "Molière": 406.8}, {"distance_Å": 1.1, "r²SCAN": 269.0, "LDA": 264.4, "PBE0": 268.6, "ωB97M-V": 269.5, "Hartree–Fock": 274.2, "MP2": 269.8, "CCSD(T)": 271.1, "ZBL": 312.7, "Kr–C": 186.8, "Molière": 238.2}, {"distance_Å": 1.2, "r²SCAN": 176.9, "LDA": 173.1, "PBE0": 176.7, "ωB97M-V": 177.4, "Hartree–Fock": 181.8, "MP2": 177.2, "CCSD(T)": 178.6, "ZBL": 205.9, "Kr–C": 113.5, "Molière": 140.7}, {"distance_Å": 1.3, "r²SCAN": 116.4, "LDA": 113.5, "PBE0": 116.4, "ωB97M-V": 116.9, "Hartree–Fock": 120.0, "MP2": 116.4, "CCSD(T)": 117.5, "ZBL": 138.4, "Kr–C": 69.6, "Molière": 83.64}, {"distance_Å": 1.4, "r²SCAN": 75.99, "LDA": 73.63, "PBE0": 76.02, "ωB97M-V": 76.52, "Hartree–Fock": 78.89, "MP2": 75.66, "CCSD(T)": 76.63, "ZBL": 94.69, "Kr–C": 42.95, "Molière": 50.03}, {"distance_Å": 1.5, "r²SCAN": 49.46, "LDA": 47.54, "PBE0": 49.58, "ωB97M-V": 50.0, "Hartree–Fock": 51.95, "MP2": 49.03, "CCSD(T)": 49.91, "ZBL": 65.84, "Kr–C": 26.65, "Molière": 30.08}, {"distance_Å": 1.6, "r²SCAN": 32.1, "LDA": 30.5, "PBE0": 32.29, "ωB97M-V": 32.64, "Hartree–Fock": 34.33, "MP2": 31.64, "CCSD(T)": 32.45, "ZBL": 46.43, "Kr–C": 16.62, "Molière": 18.16}, {"distance_Å": 1.8, "r²SCAN": 13.15, "LDA": 11.97, "PBE0": 13.39, "ωB97M-V": 13.68, "Hartree–Fock": 15.04, "MP2": 12.76, "CCSD(T)": 13.44, "ZBL": 23.92, "Kr–C": 6.535, "Molière": 6.7}, {"distance_Å": 2.0, "r²SCAN": 4.863, "LDA": 3.943, "PBE0": 5.109, "ωB97M-V": 5.354, "Hartree–Fock": 6.514, "MP2": 4.579, "CCSD(T)": 5.137, "ZBL": 12.79, "Kr–C": 2.603, "Molière": 2.502}, {"distance_Å": 2.2, "r²SCAN": 1.238, "LDA": 0.494, "PBE0": 1.458, "ωB97M-V": 1.684, "Hartree–Fock": 2.674, "MP2": 1.05, "CCSD(T)": 1.501, "ZBL": 7.023, "Kr–C": 1.047, "Molière": 0.944}, {"distance_Å": 2.4, "r²SCAN": -0.303, "LDA": -0.925, "PBE0": -0.118, "ωB97M-V": 0.099, "Hartree–Fock": 0.94, "MP2": -0.42, "CCSD(T)": -0.064, "ZBL": 3.933, "Kr–C": 0.425, "Molière": 0.359}, {"distance_Å": 2.6, "r²SCAN": -0.895, "LDA": -1.431, "PBE0": -0.742, "ωB97M-V": -0.523, "Hartree–Fock": 0.188, "MP2": -0.956, "CCSD(T)": -0.683, "ZBL": 2.234, "Kr–C": 0.174, "Molière": 0.138}], "closest_approach": {"about": "The turning point of a head-on collision with that energy in the centre-of-mass frame, by interpolating each method's energies.", "values": [{"energy_eV": 1, "distance_Å": {"r²SCAN": 2.222, "LDA": 2.157, "PBE0": 2.243, "ωB97M-V": 2.266, "Hartree–Fock": 2.39, "MP2": 2.205, "CCSD(T)": 2.247, "ZBL": 2.891, "Kr–C": 2.21, "Molière": 2.188}, "formulas'_errors_in_%_of_r²SCAN's_distance": {"ZBL": 30.1, "Kr–C": -0.5, "Molière": -1.5}, "of_the_methods_but_Hartree–Fock": {"spread_in_%_of_r²SCAN's_distance": 4.9, "against_ZBL": "all stop the atoms closer together"}}, {"energy_eV": 3, "distance_Å": {"r²SCAN": 2.082, "LDA": 2.04, "PBE0": 2.095, "ωB97M-V": 2.108, "Hartree–Fock": 2.176, "MP2": 2.069, "CCSD(T)": 2.097, "ZBL": 2.495, "Kr–C": 1.969, "Molière": 1.963}, "formulas'_errors_in_%_of_r²SCAN's_distance": {"ZBL": 19.8, "Kr–C": -5.4, "Molière": -5.7}, "of_the_methods_but_Hartree–Fock": {"spread_in_%_of_r²SCAN's_distance": 3.3, "against_ZBL": "all stop the atoms closer together"}}, {"energy_eV": 10, "distance_Å": {"r²SCAN": 1.858, "LDA": 1.836, "PBE0": 1.864, "ωB97M-V": 1.869, "Hartree–Fock": 1.899, "MP2": 1.851, "CCSD(T)": 1.864, "ZBL": 2.081, "Kr–C": 1.708, "Molière": 1.719}, "formulas'_errors_in_%_of_r²SCAN's_distance": {"ZBL": 12.0, "Kr–C": -8.1, "Molière": -7.5}, "of_the_methods_but_Hartree–Fock": {"spread_in_%_of_r²SCAN's_distance": 1.8, "against_ZBL": "all stop the atoms closer together"}}, {"energy_eV": 30, "distance_Å": {"r²SCAN": 1.615, "LDA": 1.604, "PBE0": 1.617, "ωB97M-V": 1.62, "Hartree–Fock": 1.632, "MP2": 1.612, "CCSD(T)": 1.618, "ZBL": 1.73, "Kr–C": 1.475, "Molière": 1.501}, "formulas'_errors_in_%_of_r²SCAN's_distance": {"ZBL": 7.1, "Kr–C": -8.7, "Molière": -7.1}, "of_the_methods_but_Hartree–Fock": {"spread_in_%_of_r²SCAN's_distance": 1.0, "against_ZBL": "all stop the atoms closer together"}}, {"energy_eV": 100, "distance_Å": {"r²SCAN": 1.336, "LDA": 1.329, "PBE0": 1.336, "ωB97M-V": 1.337, "Hartree–Fock": 1.344, "MP2": 1.336, "CCSD(T)": 1.338, "ZBL": 1.385, "Kr–C": 1.226, "Molière": 1.265}, "formulas'_errors_in_%_of_r²SCAN's_distance": {"ZBL": 3.7, "Kr–C": -8.2, "Molière": -5.3}, "of_the_methods_but_Hartree–Fock": {"spread_in_%_of_r²SCAN's_distance": 0.6, "against_ZBL": "all stop the atoms closer together"}}, {"energy_eV": 300, "distance_Å": {"r²SCAN": 1.075, "LDA": 1.071, "PBE0": 1.074, "ωB97M-V": 1.075, "Hartree–Fock": 1.079, "MP2": 1.075, "CCSD(T)": 1.076, "ZBL": 1.11, "Kr–C": 1.007, "Molière": 1.057}, "formulas'_errors_in_%_of_r²SCAN's_distance": {"ZBL": 3.3, "Kr–C": -6.3, "Molière": -1.7}, "of_the_methods_but_Hartree–Fock": {"spread_in_%_of_r²SCAN's_distance": 0.5, "against_ZBL": "all stop the atoms closer together"}}, {"energy_eV": 1000, "distance_Å": {"r²SCAN": 0.814, "LDA": 0.812, "PBE0": 0.814, "ωB97M-V": 0.814, "Hartree–Fock": 0.815, "ZBL": 0.847, "Kr–C": 0.78, "Molière": 0.836}, "formulas'_errors_in_%_of_r²SCAN's_distance": {"ZBL": 4.1, "Kr–C": -4.1, "Molière": 2.7}, "of_the_methods_but_Hartree–Fock": {"spread_in_%_of_r²SCAN's_distance": 0.2, "against_ZBL": "all stop the atoms closer together"}}, {"energy_eV": 3000, "distance_Å": {"r²SCAN": 0.608, "LDA": 0.608, "PBE0": 0.608, "ωB97M-V": 0.608, "Hartree–Fock": 0.609, "ZBL": 0.639, "Kr–C": 0.594, "Molière": 0.645}, "formulas'_errors_in_%_of_r²SCAN's_distance": {"ZBL": 5.1, "Kr–C": -2.4, "Molière": 6.1}, "of_the_methods_but_Hartree–Fock": {"spread_in_%_of_r²SCAN's_distance": 0.1, "against_ZBL": "all stop the atoms closer together"}}]}, "momentum_transfer_cross_section": {"about": "The classical scattering integral of 1 − cos θ over the impact area, at that energy in the centre-of-mass frame, by our own quadrature. A calculated curve counts only where it's positive, so the pair's attraction is left out. The nuclear stopping is the energy that the moving atom loses to one at rest, integrated over the impact area, and so is that area times half its loss in a head-on collision. It's for the elements' mean masses, and leaves out electronic stopping.", "values": [{"energy_eV": 100, "area_Å²": {"r²SCAN": 6.32, "LDA": 6.26, "PBE0": 6.32, "ωB97M-V": 6.33, "Hartree–Fock": 6.38, "MP2": 6.31, "CCSD(T)": 6.33, "ZBL": 6.86, "Kr–C": 5.26, "Molière": 5.55}, "formulas'_errors_in_%_of_r²SCAN's_area": {"ZBL": 8.6, "Kr–C": -16.8, "Molière": -12.2}, "nuclear_stopping": {"Tl on Tl": {"energy_in_the_laboratory_eV": 200, "eV_Å²": {"r²SCAN": 632.0, "ZBL": 686.0}}}}, {"energy_eV": 300, "area_Å²": {"r²SCAN": 4.22, "LDA": 4.19, "PBE0": 4.22, "ωB97M-V": 4.23, "Hartree–Fock": 4.26, "MP2": 4.23, "CCSD(T)": 4.24, "ZBL": 4.47, "Kr–C": 3.62, "Molière": 3.94}, "formulas'_errors_in_%_of_r²SCAN's_area": {"ZBL": 5.7, "Kr–C": -14.2, "Molière": -6.7}, "nuclear_stopping": {"Tl on Tl": {"energy_in_the_laboratory_eV": 600, "eV_Å²": {"r²SCAN": 1270.0, "ZBL": 1340.0}}}}, {"energy_eV": 1000, "area_Å²": {"r²SCAN": 2.48, "LDA": 2.47, "PBE0": 2.48, "ωB97M-V": 2.48, "Hartree–Fock": 2.49, "ZBL": 2.66, "Kr–C": 2.24, "Molière": 2.54}, "formulas'_errors_in_%_of_r²SCAN's_area": {"ZBL": 7.1, "Kr–C": -9.6, "Molière": 2.3}, "nuclear_stopping": {"Tl on Tl": {"energy_in_the_laboratory_eV": 2000, "eV_Å²": {"r²SCAN": 2480.0, "ZBL": 2660.0}}}}, {"energy_eV": 3000, "area_Å²": {"r²SCAN": 1.43, "LDA": 1.42, "PBE0": 1.43, "ωB97M-V": 1.43, "Hartree–Fock": 1.43, "ZBL": 1.56, "Kr–C": 1.34, "Molière": 1.57}, "formulas'_errors_in_%_of_r²SCAN's_area": {"ZBL": 9.3, "Kr–C": -6.1, "Molière": 9.9}, "nuclear_stopping": {"Tl on Tl": {"energy_in_the_laboratory_eV": 6000, "eV_Å²": {"r²SCAN": 4290.0, "ZBL": 4680.0}}}}]}, "electronic_states": {"about": "In r²SCAN. The screening is the energy as a share of the bare nuclei's repulsion. The spin is the excess of electrons with one spin over those with the other, or 2S. Where S² is well over S(S + 1), the determinant mixes several spin states, and its spin needn't be the true ground state's. Other methods' spins are given where their lowest configuration's differs. A dipole is positive if the second atom's end is. The next configuration's energy is over the lowest's, and is given only where one that was run lies within 1 eV. It has to differ in its numbers of σ, π, δ or φ electrons, or of doubly filled orbitals.", "values": [{"distance_Å": 0.45, "screening": 0.0403, "electrons": "54 σ, 64 π, 32 δ, 12 φ", "spin": 0, "S²": 0.0, "highest_filled_level_eV": -4.52, "starts_tried": 9}, {"distance_Å": 0.5, "screening": 0.0313, "electrons": "54 σ, 64 π, 32 δ, 12 φ", "spin": 0, "S²": 0.0, "highest_filled_level_eV": -3.34, "starts_tried": 18}, {"distance_Å": 0.6, "screening": 0.02, "electrons": "54 σ, 66 π, 32 δ, 10 φ", "spin": 2, "S²": 3.01, "highest_filled_level_eV": -2.99, "spin_in_other_methods": {"LDA": 4, "PBE0": 4, "ωB97M-V": 4, "Hartree–Fock": 4}, "next_configuration_eV": 0.83, "starts_tried": 30}, {"distance_Å": 0.7, "screening": 0.0134, "electrons": "54 σ, 68 π, 32 δ, 8 φ", "spin": 0, "S²": 0.0, "highest_filled_level_eV": -3.78, "starts_tried": 14}, {"distance_Å": 0.8, "screening": 0.00908, "electrons": "54 σ, 68 π, 32 δ, 8 φ", "spin": 0, "S²": 0.0, "highest_filled_level_eV": -4.58, "starts_tried": 7}, {"distance_Å": 0.9, "screening": 0.00628, "electrons": "54 σ, 68 π, 32 δ, 8 φ", "spin": 0, "S²": 0.0, "highest_filled_level_eV": -6.04, "starts_tried": 5}, {"distance_Å": 1.0, "screening": 0.00441, "electrons": "54 σ, 68 π, 32 δ, 8 φ", "spin": 0, "S²": 0.0, "highest_filled_level_eV": -7.88, "starts_tried": 6}, {"distance_Å": 1.1, "screening": 0.00313, "electrons": "54 σ, 68 π, 32 δ, 8 φ", "spin": 0, "S²": 0.0, "highest_filled_level_eV": -6.63, "starts_tried": 7}, {"distance_Å": 1.2, "screening": 0.00225, "electrons": "54 σ, 68 π, 32 δ, 8 φ", "spin": 0, "S²": 0.0, "highest_filled_level_eV": -5.68, "next_configuration_eV": 0.56, "starts_tried": 10}, {"distance_Å": 1.3, "screening": 0.0016, "electrons": "55 σ, 67 π, 32 δ, 8 φ", "spin": 2, "S²": 2.01, "highest_filled_level_eV": -5.02, "next_configuration_eV": 0.38, "starts_tried": 11}, {"distance_Å": 1.4, "screening": 0.00113, "electrons": "56 σ, 66 π, 32 δ, 8 φ", "spin": 2, "S²": 2.01, "highest_filled_level_eV": -5.38, "next_configuration_eV": 0.86, "starts_tried": 11}, {"distance_Å": 1.5, "screening": 0.000785, "electrons": "56 σ, 66 π, 32 δ, 8 φ", "spin": 2, "S²": 2.01, "highest_filled_level_eV": -5.54, "starts_tried": 10}, {"distance_Å": 1.6, "screening": 0.000544, "electrons": "56 σ, 66 π, 32 δ, 8 φ", "spin": 2, "S²": 2.01, "highest_filled_level_eV": -5.23, "starts_tried": 12}, {"distance_Å": 1.8, "screening": 0.000251, "electrons": "56 σ, 66 π, 32 δ, 8 φ", "spin": 2, "S²": 2.01, "highest_filled_level_eV": -4.82, "next_configuration_eV": 0.92, "starts_tried": 12}, {"distance_Å": 2.0, "screening": 0.000103, "electrons": "56 σ, 66 π, 32 δ, 8 φ", "spin": 2, "S²": 2.01, "highest_filled_level_eV": -4.53, "next_configuration_eV": 0.85, "starts_tried": 11}, {"distance_Å": 2.2, "screening": 2.88e-05, "electrons": "56 σ, 66 π, 32 δ, 8 φ", "spin": 2, "S²": 2.01, "highest_filled_level_eV": -4.3, "next_configuration_eV": 0.8, "starts_tried": 11}, {"distance_Å": 2.4, "screening": -7.71e-06, "electrons": "56 σ, 66 π, 32 δ, 8 φ", "spin": 2, "S²": 2.01, "highest_filled_level_eV": -4.1, "next_configuration_eV": 0.56, "starts_tried": 11}, {"distance_Å": 2.6, "screening": -2.46e-05, "electrons": "56 σ, 66 π, 32 δ, 8 φ", "spin": 2, "S²": 2.01, "highest_filled_level_eV": -3.92, "next_configuration_eV": 0.21, "starts_tried": 11}]}, "convergence_with_the_basis": [{"distance_Å": 0.6, "r²SCAN_eV": {"double_zeta": 3200.5, "triple_zeta": 3150.3, "quadruple_zeta": 3139.1}, "triple_over_quadruple_in_%": 0.4}, {"distance_Å": 1.1, "r²SCAN_eV": {"double_zeta": 275.8, "triple_zeta": 269.0, "quadruple_zeta": 267.3}, "triple_over_quadruple_in_%": 0.6}, {"distance_Å": 1.6, "r²SCAN_eV": {"double_zeta": 32.85, "triple_zeta": 32.1, "quadruple_zeta": 31.94}, "triple_over_quadruple_in_%": 0.5}, {"distance_Å": 2.0, "r²SCAN_eV": {"double_zeta": 5.013, "triple_zeta": 4.863, "quadruple_zeta": 4.796}, "triple_over_quadruple_in_%": 1.4}], "against_VASP": {"about": "How close VASP's PAW files can come. These are other runs than those above: r²SCAN without spin and with Fermi smearing of 0.3 eV, for the pair and its atoms, so that both codes treat spin and occupations alike. The values are free energies. VASP had its PBE-made files, a cubic box of 11 Å and the stated cutoff. Its error is against PySCF with all electrons, and includes those of its frozen cores, its overlapping spheres, its cutoff and its box, and that of PySCF's basis. The box's reached 3.5% in tests with Cs, at 3 eV. VASP's error is given as a percentage only where the all-electron repulsion is over 3 eV. A null is a run that didn't converge or finish, as VASP's may not where its spheres overlap far.", "values": [{"distance_Å": 1.2, "all_electrons_eV": 177.3, "VASP_eV": {"Tl at 400 eV": 30.28, "Tl_d at 400 eV": 102.0, "Tl_sv_GW at 900 eV": 183.0}, "error_in_%": {"Tl at 400 eV": -82.9, "Tl_d at 400 eV": -42.5, "Tl_sv_GW at 900 eV": 3.2}}, {"distance_Å": 1.3, "all_electrons_eV": 116.8, "VASP_eV": {"Tl at 400 eV": 25.43, "Tl_d at 400 eV": 75.04, "Tl_sv_GW at 900 eV": 118.3}, "error_in_%": {"Tl at 400 eV": -78.2, "Tl_d at 400 eV": -35.8, "Tl_sv_GW at 900 eV": 1.2}}, {"distance_Å": 1.4, "all_electrons_eV": 76.66, "VASP_eV": {"Tl at 400 eV": 20.72, "Tl_d at 400 eV": 55.47, "Tl_sv_GW at 900 eV": 77.17}, "error_in_%": {"Tl at 400 eV": -73.0, "Tl_d at 400 eV": -27.6, "Tl_sv_GW at 900 eV": 0.7}}, {"distance_Å": 1.5, "all_electrons_eV": 50.16, "VASP_eV": {"Tl at 400 eV": 16.59, "Tl_d at 400 eV": 40.4, "Tl_sv_GW at 900 eV": 50.48}, "error_in_%": {"Tl at 400 eV": -66.9, "Tl_d at 400 eV": -19.5, "Tl_sv_GW at 900 eV": 0.6}}, {"distance_Å": 1.6, "all_electrons_eV": 32.77, "VASP_eV": {"Tl at 400 eV": 12.93, "Tl_d at 400 eV": 28.72, "Tl_sv_GW at 900 eV": 32.97}, "error_in_%": {"Tl at 400 eV": -60.5, "Tl_d at 400 eV": -12.4, "Tl_sv_GW at 900 eV": 0.6}}, {"distance_Å": 1.8, "all_electrons_eV": 13.76, "VASP_eV": {"Tl at 400 eV": 7.011, "Tl_d at 400 eV": 13.38, "Tl_sv_GW at 900 eV": 13.83}, "error_in_%": {"Tl at 400 eV": -49.0, "Tl_d at 400 eV": -2.7, "Tl_sv_GW at 900 eV": 0.5}}, {"distance_Å": 2.0, "all_electrons_eV": 5.427, "VASP_eV": {"Tl at 400 eV": 3.067, "Tl_d at 400 eV": 5.5, "Tl_sv_GW at 900 eV": 5.435}, "error_in_%": {"Tl at 400 eV": -43.5, "Tl_d at 400 eV": 1.3, "Tl_sv_GW at 900 eV": 0.1}}, {"distance_Å": 2.2, "all_electrons_eV": 1.758, "VASP_eV": {"Tl at 400 eV": 0.88, "Tl_d at 400 eV": 1.797, "Tl_sv_GW at 900 eV": 1.75}}, {"distance_Å": 2.4, "all_electrons_eV": 0.139, "VASP_eV": {"Tl at 400 eV": -0.186, "Tl_d at 400 eV": 0.15, "Tl_sv_GW at 900 eV": 0.133}}]}, "run_times": ["a free atom's levels in PySCF, in r²SCAN and then Hartree–Fock, to choose its frozen core (1 atoms): 9 s on 16 vCPUs (AMD EPYC).", "all-electron runs of a free atom in PySCF: a search of its configurations in r²SCAN, and then LDA, PBE0, ωB97M-V, Hartree–Fock, MP2 and CCSD(T) (1 atoms): 54 s on 16 vCPUs (AMD EPYC).", "all-electron runs of the pair at each distance in PySCF: a search of its configurations in r²SCAN, and then LDA, PBE0, ωB97M-V, Hartree–Fock, MP2 and CCSD(T) (2 atoms): 5,546 s on 32 vCPUs (AMD EPYC).", "a search of the pair's configurations, in all-electron Hartree–Fock in PySCF (2 atoms): 2,888 s on 32 vCPUs (AMD EPYC).", "all-electron r²SCAN single points without spin in PySCF, of the pair and its atoms (2 atoms): 684 s on 16 vCPUs (AMD EPYC)."]}